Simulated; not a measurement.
{"formula": "Mg2RhPt9", "space_group": "P4/mmm", "property": "altermagnetism and spin splitting", "method": {"name": "r²SCAN", "program": "dft", "known_error": "Its classing of a given order agreed with a second analysis for all 137 antiferromagnets in our tests, so it is as sure as the calculated order and structure."}, "notes": ["The values leave out spin–orbit coupling.", "The remaining notes are on the crystal's structure and ground state.", "The magnetic orders were compared without spin–orbit coupling, which is strong on Rh, and can change which is lowest.", "r²SCAN can give a metal moments that are too large, or that the real one lacks, and can choose the wrong order."], "caution": "The crystal's structure or ground state is in some doubt; see the notes after the results.", "values": {"is_altermagnet": false, "largest_spin_moment_within_a_sphere_μB": 0.99}, "structure": {"cell": {"a": 3.919, "c": 11.797}, "sites": [["Mg", "2g", 0, 0, 0.3348], ["Rh", "1a", 0, 0, 0], ["Pt", "1c", 0.5, 0.5, 0], ["Pt", "2e", 0, 0.5, 0.5], ["Pt", "2h", 0.5, 0.5, 0.3336], ["Pt", "4i", 0, 0.5, 0.1658]], "relaxed_in": "r²SCAN", "starting_structure": "a calculated one from the Alexandria database"}, "ground_state": {"method": "r²SCAN", "program": "dft", "energy_above_hull_meV_per_atom": 4, "magnetic_order": "antiferromagnetic", "kind_of_order_is_decided_in_this_method": false}, "notes_on_the_results": {"notes": ["In the calculated order, spins are parallel out to 11.76 Å, and opposed in all of the Rh–Rh pairs at 11.80 Å and in none at 12.39 Å. The real crystal's pattern can be another.", "It isn't an altermagnet, since a translation takes one spin's atoms to the other's, which makes the two spins' bands the same at every k-point. None of the orders that were searched is one.", "The remaining notes are on the crystal's structure and ground state.", "The magnetic order is undecided, since the lowest states are too close to rank with confidence."]}}